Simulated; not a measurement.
{"title": "an adsorbed TaF₂ taking F from the terrace, and leaving as TaF₃, on Ta(110) with 9 F on the cell's terrace", "sort": "a metal adatom's uptake of a ligand, and its desorption", "process": "chemical etching, by neutral molecules or atoms in a vacuum, with no ions, light or solvent", "equation": "*TaF₂ + *F → TaF₃(g)", "notation": "A star marks an atom or group that is bound to the metal, and (g) one molecule in the gas. The adatom is written with every ligand that touches it, whether or not that also touches the terrace.", "surface": "Ta(110), with one Ta adatom as *TaF₂, and 9 further F on the terrace in each cell (7.3 per nm²). A learned potential relaxed 240 arrangements, and DFT 3 of the lowest that have just those ligands on the adatom, a further F near it and a whole terrace. The lowest that kept those ligands and the terrace in DFT is used, and another form may be lower.", "series": [{"series": "A metal's adatom takes a ligand from the terrace and desorbs (the element that it takes: F; the atoms of that element that it already has: 2; its other ligands, which are O atoms: 0; the atoms of that element on the cell's terrace: 9)", "what_changes": "the metal and its face", "here": "Ta on Ta(110)"}, {"series": "A metal's adatom takes a ligand from the terrace and desorbs (the metal and its face: Ta on Ta(110); the element that it takes: F; its other ligands, which are O atoms: 0; the atoms of that element on the cell's terrace: 9)", "what_changes": "the atoms of that element that it already has", "here": 2}, {"series": "A metal's adatom takes a ligand from the terrace and desorbs (the metal and its face: Ta on Ta(110); the element that it takes: F; the atoms of that element that it already has: 2; the atoms of that element on the cell's terrace: 9)", "what_changes": "its other ligands, which are O atoms", "here": 0}, {"series": "A metal's adatom takes a ligand from the terrace and desorbs (the metal and its face: Ta on Ta(110); the element that it takes: F; the atoms of that element that it already has: 2; its other ligands, which are O atoms: 0)", "what_changes": "the atoms of that element on the cell's terrace", "here": 9}], "method": {"slab": "The slab was cut from the bulk crystal, with 4 atomic layers. The lowest 2 are held at the bulk's places. For this record DFT relaxed all but the 32 held atoms of the slab's 76 (Ta₆₅F₁₁), in a periodic cell of 11.41 by 11.41 Å at 109° (1.23 nm²) that is 22.5 Å high.", "dft": "Plane-wave PAW DFT, with a cutoff of 570 eV (around which the plane waves fade out), a 3×3 mesh of k-points shifted from Γ by 0.5 and 0.5 of a step, Gaussian smearing of 0.2 eV and a dipole correction. Each gas is one molecule in a box, at the same cutoff. Structures were converged on r²SCAN+rVV10's own forces, to 0.03 eV/Å unless a doubt says otherwise, by our optimiser, in which a learned potential only chooses the next point. Each energy is then a single point with a search for lower electronic states, magnetic ones included. The values in rev-vdW-DF2 and RPBE are such single points on r²SCAN+rVV10's structures, and not those methods' own minima or saddles. RPBE has no dispersion term, so can put a state that dispersion binds, as it does a large adsorbed molecule, far too high.", "search": "Paths were searched with the potential PET-MAD (PET-MAD-S 1.6, learned from r²SCAN without spin), with D3(BJ) added. From 4 choices of reacting atoms it relaxed 400 poses with the bonds half made, tried to climb from 43 of them to saddles, and drove the bonds from 40 other starts, and found 80 paths, repeats included. The choices were of these sorts: with F pulled along the terrace; with F pulled off the terrace. 8 of the lowest paths were then tried in DFT. The record gives the lowest, preferring those without side reactions. Each saddle has a negative curvature in DFT, and was followed down on both sides. A lower path, or another reaction altogether, may exist. Beside those counts, a second search from 65 new starts, with another learned potential, offered DFT two further paths. A further search with the first potential set a terrace's F down all around the group, and pulled it in from 7 places where it came to rest. That gave no path, or none that looked clearly better, for DFT to follow. Lastly, a learned potential tried 247 hops, turns and uptakes, in search of a lower route, with any minima that the terrace's symmetry or an exchange of like atoms relates taken as one. That gave none.", "zero_point_terms": "They are harmonic, from the vibrations of 9 atoms at and around the reacting bonds, with all the others held.", "warnings": "The optimiser's points go through the program's interface for dynamics, which can warn of a trajectory's energy whenever the search jumps to an unrelated structure. A real change of electronic state at a given structure shows against its single point, and is then listed as a doubt."}, "known_errors": ["This sort of step hasn't been checked against measurements. In a related check of 14 measured bonds of H, O, Cl and I atoms to metals, r²SCAN+rVV10 overbound by a mean 12% (28% in the four with a halogen), where RPBE erred by 5%.", "In 25 such steps whose site and path were searched again, from other seeds and harder, the barrier moved by a mean 0.09 eV (16%). It fell by 0.1 to 0.2 eV in four, and rose by 0.1 to 0.5 eV in six. ", "Energies are electronic ones, extrapolated to no smearing, with no zero-point, thermal or entropy terms and no spin–orbit coupling. They hold for this slab and coverage, and the slab's size wasn't varied for this case.", "The adatom stands for one that a step edge, an ion or earlier etching has supplied, and the cost of making it isn't included. Real metals often etch through a thicker reacted layer, or as dimers and trimers, which weren't calculated."], "doubts": ["Some of these results are doubtful; see the notes after them."], "reacting_bonds": {"mechanism_searched": "The adatom binds one more F, which may also stay bound to the terrace. The path ends at the adsorbed TaF₃, if that has a minimum, and the desorption is then given only as an energy.", "bonds_to_form": ["Ta65–F69"], "bonds_free_to_break_or_stay": ["Ta51–F69", "Ta63–F69"]}, "outcome": "Two saddles were found on the path. The step's largest rise is from the surface before the step to the products apart. At the path's end the new ligand is on 1 terrace atom.", "values": [{"quantity": "barrier", "definition": "The energy of saddle 2 less that of the surface before the step. It's the path's largest rise from a minimum to a later saddle.", "eV": {"r²SCAN+rVV10": 1.08, "rev-vdW-DF2": 0.94, "RPBE": 0.87}, "agreement": "The slab's 2 methods with dispersion span 0.14 eV, or 13% of r²SCAN+rVV10's value.", "zero_point_term_to_add_eV": {"r²SCAN+rVV10": -0.03}}, {"quantity": "reverse barrier", "definition": "The energy of saddle 2 less that of the path's end. It's the largest such rise on the way back from the path's end, from a minimum that has the new bond, and before any clearly lower one that lacks it.", "eV": {"r²SCAN+rVV10": 0.26, "rev-vdW-DF2": 0.22, "RPBE": 0.29}, "agreement": "The slab's 2 methods with dispersion span 0.04 eV, or 15% of r²SCAN+rVV10's value.", "zero_point_term_to_add_eV": {"r²SCAN+rVV10": -0.02}}, {"quantity": "largest rise", "definition": "Each method's own largest rise from one state to a later one, between the reactants and the products, among the states that it calculated. In r²SCAN+rVV10 it's from the surface before the step to the products apart.", "eV": {"r²SCAN+rVV10": 4.19, "rev-vdW-DF2": 3.54, "RPBE": 2.26}, "agreement": "The slab's 2 methods with dispersion span 0.65 eV, or 16% of r²SCAN+rVV10's value.", "zero_point_term_to_add_eV": {"r²SCAN+rVV10": -0.03}}, {"quantity": "reaction energy", "definition": "The energy of the products apart less that of the surface before the step. It's negative where the step releases energy. The surface after is the lowest of 4 relaxed forms.", "eV": {"r²SCAN+rVV10": 4.19, "rev-vdW-DF2": 3.54, "RPBE": 2.26}, "agreement": "The slab's 2 methods with dispersion agree on the sign, and span 0.65 eV, or 16% of r²SCAN+rVV10's value. RPBE, without dispersion, has the same sign as r²SCAN+rVV10.", "zero_point_term_to_add_eV": {"r²SCAN+rVV10": -0.03}}, {"quantity": "reaction energy before anything leaves", "definition": "The energy of the path's end less that of the surface before the step. The path's end may not be the adsorbed product's lowest form.", "eV": {"r²SCAN+rVV10": 0.82, "rev-vdW-DF2": 0.72, "RPBE": 0.59}, "agreement": "The slab's 2 methods with dispersion agree on the sign, and span 0.10 eV, or 12% of r²SCAN+rVV10's value. RPBE, without dispersion, has the same sign as r²SCAN+rVV10.", "zero_point_term_to_add_eV": {"r²SCAN+rVV10": -0.01}}, {"quantity": "desorption energy of what leaves", "definition": "The energy of the products apart less that of the path's end. It includes the surface's relaxation afterwards, and no barrier to it was searched for. The path's end may not be the adsorbed product's lowest form.", "eV": {"r²SCAN+rVV10": 3.37, "rev-vdW-DF2": 2.82, "RPBE": 1.68}, "agreement": "The slab's 2 methods with dispersion agree on the sign, and span 0.55 eV, or 16% of r²SCAN+rVV10's value. RPBE, without dispersion, has the same sign as r²SCAN+rVV10.", "zero_point_term_to_add_eV": {"r²SCAN+rVV10": -0.02}}, {"quantity": "reaction energy to the lowest adsorbed product found", "definition": "The energy of the lowest adsorbed product found, less that of the surface before the step. It came from a later check, which compared the minima that DFT had already met with any new ones that a learned potential proposed and DFT relaxed. No path to it is given. In it the adatom is on 4 terrace atoms, and has F at 1.87 Å (clear of the terrace), F at 2.02 Å (on 1 terrace atom) and F at 2.02 Å (on 1 terrace atom).", "eV": {"r²SCAN+rVV10": 0.58, "rev-vdW-DF2": 0.45, "RPBE": 0.13}, "agreement": "The slab's 2 methods with dispersion agree on the sign, and span 0.13 eV, or 22% of r²SCAN+rVV10's value. RPBE, without dispersion, has the same sign as r²SCAN+rVV10."}, {"quantity": "desorption energy from the lowest adsorbed product found", "definition": "The energy of the products apart less that of this adsorbed product. No barrier to it was searched for.", "eV": {"r²SCAN+rVV10": 3.62, "rev-vdW-DF2": 3.09, "RPBE": 2.13}, "agreement": "The slab's 2 methods with dispersion agree on the sign, and span 0.53 eV, or 15% of r²SCAN+rVV10's value. RPBE, without dispersion, has the same sign as r²SCAN+rVV10."}], "rate_constants": {"about": "log₁₀ of rates in s⁻¹ over one saddle at one site, by harmonic transition-state theory. Each takes its method's energies, and r²SCAN+rVV10's quantum vibrations of the atoms that the zero-point terms cover, with those under 50 cm⁻¹ raised to that. The spread is that of the methods with dispersion. It isn't the whole error, since tunnelling, other paths, anharmonic motion and the other atoms' entropy are left out. None is given where a barrier is too low for the theory, or from a molecule that the method binds by under 3kT. They haven't been checked against measurements, and aren't rates of growth or etching.", "tables": [{"of": "From the surface before the step over saddle 2. The products lie above this saddle, so the whole step can be far slower.", "rates": [{"celsius": 25, "log10_per_second": {"r²SCAN+rVV10": -4.9, "rev-vdW-DF2": -2.6, "RPBE": -1.4}, "spread_in_decades": 2.3}, {"celsius": 250, "log10_per_second": {"r²SCAN+rVV10": 2.9, "rev-vdW-DF2": 4.2, "RPBE": 4.9}, "spread_in_decades": 1.3}, {"celsius": 600, "log10_per_second": {"r²SCAN+rVV10": 7.0, "rev-vdW-DF2": 7.8, "RPBE": 8.2}, "spread_in_decades": 0.8}]}, {"of": "Backwards from the path's end over saddle 2.", "rates": [{"celsius": 25, "log10_per_second": {"r²SCAN+rVV10": 8.3, "rev-vdW-DF2": 9.0, "RPBE": 7.9}, "spread_in_decades": 0.7}, {"celsius": 250, "log10_per_second": {"r²SCAN+rVV10": 10.2, "rev-vdW-DF2": 10.6, "RPBE": 9.9}, "spread_in_decades": 0.4}, {"celsius": 600, "log10_per_second": {"r²SCAN+rVV10": 11.2, "rev-vdW-DF2": 11.4, "RPBE": 11.0}, "spread_in_decades": 0.2}]}]}, "notes": ["In the surface after the step the other adsorbed F atoms are in the lowest arrangement that was relaxed for this record, so the energies to the gas include their rearranging."], "states": {"about": "All of these are r²SCAN+rVV10's, unless a key names another method. An atom's number is its place in the cell, and a bonded neighbour is any atom within about 1.3 times the sum of the covalent radii, which at a saddle can be a mere contact. Energies count from the surface before the step, with any arriving gas far away. An imaginary wavenumber is from DFT's curvature along a direction that the optimiser's model gave, so its size is a lower limit. Where a molecule has no bound empty level, its LUMO is a state of its box. A d band's centre is taken from 10 eV below the Fermi level to 5 eV above. The dipole is the whole cell's, and is positive where its positive end is on top.", "in_order": [{"state": "the surface before the step", "is": "a minimum", "energy_eV": 0.0, "lengths_Å": {"Ta65–F69": 3.82, "Ta51–F69": 2.15, "Ta63–F69": 2.14}, "bonded_neighbours_Å": {"Ta51": "F69 2.15, F75 2.30, 10 Ta at 2.75 to 3.32", "Ta63": "F69 2.14, F70 2.24, 10 Ta at 2.76 to 3.32", "Ta65": "F66 1.97, F67 2.00, Ta61 2.68, Ta50 2.68, Ta49 2.87, Ta62 2.95", "F69": "Ta63 2.14, Ta51 2.15, Ta62 2.43"}, "bader_charges_e": {"Ta51": 0.4, "Ta63": 0.42, "Ta65": 0.72, "F69": -0.77}, "work_function_eV": 4.34, "d_band_centres_from_the_fermi_level_eV": {"Ta51": 0.6, "Ta63": 0.55, "Ta65": 0.62}, "dipole_e_Å": 0.45}, {"state": "the path's start", "is": "a minimum", "energy_eV": 0.0, "lengths_Å": {"Ta65–F69": 3.82, "Ta51–F69": 2.15, "Ta63–F69": 2.14}}, {"state": "saddle 1", "is": "a saddle", "energy_eV": 0.74, "lengths_Å": {"Ta65–F69": 3.2, "Ta51–F69": 2.02, "Ta63–F69": 3.16}, "angles_deg": {"Ta51–F69–Ta65": 133, "Ta63–F69–Ta65": 120}, "imaginary_wavenumber_per_cm": 98, "bonded_neighbours_Å": {"Ta51": "F69 2.02, F75 2.32, 10 Ta at 2.71 to 3.47", "Ta63": "F70 2.22, 10 Ta at 2.75 to 3.36", "Ta65": "F66 1.97, F67 1.99, Ta61 2.62, Ta50 2.73, Ta49 2.87, Ta62 3.02", "F69": "Ta51 2.02, Ta50 2.49, Ta62 2.57"}, "bader_charges_e": {"Ta51": 0.45, "Ta63": 0.2, "Ta65": 0.76, "F69": -0.77}, "work_function_eV": 4.31, "dipole_e_Å": 0.47, "other_bonds_since_the_reactants": "Ta50–F69 formed"}, {"state": "intermediate 1", "is": "a minimum", "energy_eV": 0.18, "lengths_Å": {"Ta65–F69": 3.7, "Ta51–F69": 2.13, "Ta63–F69": 4.45}, "bonded_neighbours_Å": {"Ta51": "F69 2.13, F75 2.27, 10 Ta at 2.77 to 3.33", "Ta63": "F70 2.23, 10 Ta at 2.77 to 3.32", "Ta65": "F66 1.99, F67 2.00, Ta61 2.65, Ta50 2.67, Ta49 2.87, Ta62 2.95", "F69": "Ta51 2.13, Ta55 2.20, Ta50 2.40"}, "bader_charges_e": {"Ta51": 0.4, "Ta63": 0.13, "Ta65": 0.72, "F69": -0.77}, "work_function_eV": 4.31, "dipole_e_Å": 0.47, "other_bonds_since_the_reactants": "Ta50–F69 and Ta55–F69 formed, and Ta62–F69 parted"}, {"state": "saddle 2", "is": "a saddle", "energy_eV": 1.08, "lengths_Å": {"Ta65–F69": 2.15, "Ta51–F69": 2.73, "Ta63–F69": 4.4}, "angles_deg": {"Ta51–F69–Ta65": 128, "Ta63–F69–Ta65": 101}, "imaginary_wavenumber_per_cm": 104, "bonded_neighbours_Å": {"Ta51": "F75 2.24, 10 Ta at 2.79 to 3.42", "Ta63": "F70 2.23, 10 Ta at 2.77 to 3.34", "Ta65": "F67 1.98, F66 2.03, F69 2.15, Ta50 2.61, Ta61 2.80, Ta49 2.92, Ta62 2.98", "F69": "Ta65 2.15, Ta50 2.21"}, "bader_charges_e": {"Ta51": 0.23, "Ta63": 0.17, "Ta65": 1.04, "F69": -0.78}, "work_function_eV": 4.29, "dipole_e_Å": 0.48, "other_bonds_since_the_reactants": "Ta50–F69 formed, and Ta62–F69 parted"}, {"state": "the path's end", "is": "a minimum", "energy_eV": 0.82, "lengths_Å": {"Ta65–F69": 2.04, "Ta51–F69": 3.66, "Ta63–F69": 5.24}, "bonded_neighbours_Å": {"Ta51": "F75 2.28, 10 Ta at 2.74 to 3.33", "Ta63": "F70 2.20, 10 Ta at 2.77 to 3.34", "Ta65": "F66 1.99, F67 2.01, F69 2.04, Ta61 2.68, Ta50 2.74, Ta49 2.95, Ta62 2.98", "F69": "Ta65 2.04, Ta50 2.16"}, "bader_charges_e": {"Ta51": 0.13, "Ta63": 0.17, "Ta65": 1.13, "F69": -0.74}, "work_function_eV": 4.32, "dipole_e_Å": 0.47, "other_bonds_since_the_reactants": "Ta50–F69 formed, and Ta62–F69 parted"}, {"state": "the surface after the step", "is": "a minimum", "bonded_neighbours_Å": {"Ta51": "F72 2.21, 10 Ta at 2.73 to 3.36", "Ta63": "F70 2.21, 10 Ta at 2.73 to 3.36"}, "bader_charges_e": {"Ta51": 0.18, "Ta63": 0.18}, "work_function_eV": 4.51, "dipole_e_Å": 0.35}, {"state": "the leaving gas", "is": "a molecule of TaF₃", "lengths_Å": {"Ta65–F69": 1.83}, "bonded_neighbours_Å": {"Ta65": "F67 1.83, F69 1.83, F66 1.83", "F69": "Ta65 1.83"}, "bader_charges_e": {"Ta65": 2.0, "F69": -0.67}, "homo_lumo_gap_eV": {"r²SCAN+rVV10": 2.13}}]}, "structures": {"about": "Positions in Å of the reacting groups and the atoms that hold them, with the vacuum along +z. The minima and saddles are r²SCAN+rVV10's. The slab is periodic in its plane, so two bonded atoms may be printed a cell apart.", "the path's start": "Ta49 3.82 5.36 13.05; Ta50 2.91 8.09 12.79; Ta51 1.96 10.75 12.95; Ta61 0.95 5.32 12.79; Ta62 0.03 8.05 13.15; Ta63 -0.98 10.74 12.92; Ta65 2.00 6.65 14.86; F66 0.43 7.76 15.31; F67 3.60 5.52 15.21; F69 0.46 10.11 14.36", "saddle 1": "Ta49 3.81 5.37 13.04; Ta50 2.85 8.06 12.92; Ta51 2.03 10.81 12.90; Ta61 0.92 5.28 12.75; Ta62 0.01 8.00 13.14; Ta63 -0.96 10.69 12.89; Ta65 1.91 6.43 14.90; F66 0.38 7.62 15.29; F67 3.54 5.35 15.23; F69 1.57 9.58 14.43", "saddle 2": "Ta49 3.78 5.40 13.06; Ta50 2.90 8.13 12.80; Ta51 1.95 10.79 12.96; Ta61 0.94 5.34 12.83; Ta62 -0.05 8.02 13.14; Ta63 -0.91 10.69 12.88; Ta65 2.05 6.85 14.91; F66 0.37 7.96 15.22; F67 3.49 5.56 15.29; F69 2.61 8.93 14.85", "the path's end": "Ta49 3.77 5.35 13.07; Ta50 2.87 8.11 13.00; Ta51 1.95 10.74 12.85; Ta61 0.93 5.30 12.75; Ta62 0.04 8.03 13.15; Ta63 -0.92 10.69 12.92; Ta65 1.84 6.51 14.97; F66 0.37 7.81 15.31; F67 3.57 5.52 15.22; F69 3.07 8.13 15.15"}, "notes_on_the_results": {"doubts": ["The single point of the leaving gas has a force of 0.37 eV/Å, where the run that made its structure had 0.01."]}, "run_times": ["search for an adatom's site with the learned potential PET-MAD and D3(BJ), 2 runs (76 atoms): 579 to 603 s each on 16 vCPUs (AMD EPYC).", "r²SCAN+rVV10 relaxation, with the learned potential PET-MAD choosing the steps, 12 runs (72 to 76 atoms): 433 to 1,285 s each on 16 vCPUs (AMD EPYC 9755, Intel Xeon, Intel Xeon 6975P-C).", "r²SCAN+rVV10 single point, with a search for lower electronic states, 15 runs (72 to 76 atoms): 1,790 to 6,307 s each on 16 vCPUs (AMD EPYC, AMD EPYC 9755, Intel Xeon, Intel Xeon 6975P-C, Intel Xeon Platinum 8488C).", "r²SCAN+rVV10 relaxations of a molecule in the DFT code, from several shapes and spins (4 atoms): 2,294 s on 8 vCPUs (Intel Xeon).", "starts for a second search with the learned potential PET-MAD and D3(BJ), 2 runs (76 atoms): 178 to 181 s each on 8 vCPUs (Intel Xeon).", "searches for saddles and their ends with a learned potential, and not DFT, 7 runs (76 atoms): 23 to 70 s each on one shared H100.", "single points on a second search's paths with the learned potential PET-MAD and D3(BJ), 2 runs (76 atoms): 84 to 95 s each on 4 vCPUs (AMD EPYC).", "search for the step's paths with the learned potential PET-MAD and D3(BJ), 2 runs (76 atoms): 1,559 to 2,626 s each on 16 vCPUs (AMD EPYC, Intel Xeon).", "r²SCAN+rVV10 search for saddles and their ends in the DFT code, with the learned potential PET-MAD choosing the steps (76 atoms): 31,422 s on 16 vCPUs (Intel Xeon).", "a run of the DFT code that needed more memory, 2 runs (76 atoms): 915 to 1,987 s each on 16 vCPUs (AMD EPYC, Intel Xeon 6975P-C).", "r²SCAN+rVV10 single point, with a search for lower electronic states, 2 runs (76 atoms): 888 to 1,140 s each on 32 vCPUs (AMD EPYC).", "relaxations with the learned potential PET-MAD and D3(BJ) (72 atoms): 455 s on 8 vCPUs (AMD EPYC).", "r²SCAN+rVV10 relaxation of a molecule in the DFT code, with the learned potential PET-MAD choosing the steps, 2 runs (4 atoms): 63 to 93 s each on 8 vCPUs (Intel Xeon).", "r²SCAN+rVV10 single point of a molecule in the DFT code, with a search for lower electronic states, 2 runs (4 atoms): 532 to 738 s each on 8 vCPUs (AMD EPYC 9755, Intel Xeon).", "rev-vdW-DF2 single point of a molecule in the DFT code, with a search for lower electronic states (4 atoms): 36 s on 8 vCPUs (AMD EPYC 9755).", "RPBE single point of a molecule in the DFT code, with a search for lower electronic states (4 atoms): 21 s on 8 vCPUs (AMD EPYC 9755).", "rev-vdW-DF2 single point, with a search for lower electronic states, 3 runs (76 atoms): 1,275 to 2,728 s each on 16 vCPUs (AMD EPYC 9755, Intel Xeon, Intel Xeon 6975P-C).", "RPBE single point, with a search for lower electronic states, 3 runs (76 atoms): 1,029 to 1,273 s each on 16 vCPUs (AMD EPYC 9755, Intel Xeon, Intel Xeon 6975P-C).", "rev-vdW-DF2 single points on 4 structures in the DFT code, with a search for lower electronic states (76 atoms): 7,503 s on 16 vCPUs (AMD EPYC 9755).", "RPBE single points on 4 structures in the DFT code, with a search for lower electronic states (76 atoms): 5,602 s on 16 vCPUs (AMD EPYC 9755).", "r²SCAN+rVV10 force constants by finite differences in the DFT code, 6 runs (72 to 76 atoms): 4,050 to 7,564 s each on 16 vCPUs (AMD EPYC, AMD EPYC 9755, Intel Xeon, Intel Xeon 6975P-C).", "r²SCAN+rVV10 force constants by finite differences in the DFT code (4 atoms): 100 s on 8 vCPUs (Intel Xeon).", "search for paths from an adatom's other sides with the learned potential PET-MAD and D3(BJ) (76 atoms): 742 s on 16 vCPUs (Intel Xeon).", "relaxations with a learned potential, and not DFT (76 atoms): 1 s on one shared H100."]}